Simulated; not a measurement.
{"formula": "RhPt3Ga", "space_group": "Cmcm", "property": "electric field gradients and quadrupole couplings", "method": {"name": "r²SCAN", "program": "dft", "known_error": "These runs use's own PAW data, which differ from the ground state's."}, "notes": ["The gradients are for atoms at rest. Vzz is the tensor's principal value of largest size. A coupling is the size of eQVzz/h, for the isotope's tabulated quadrupole moment Q (Stone, IAEA, INDC(NDS)-0833, 2021). A site's number counts its element's sites in the structure's order.", "Spin–orbit coupling is left out, which can move the gradients at and beside Pt. In our tests it moved some heavy elements' by next to nothing, and Bi's in Bi₂Se₃ by over half."], "caution": "Some of these results are doubtful; see the notes after them.", "values": {"sites": {"Rh": {"Vzz_1e21_V_per_m2": 2.44, "asymmetry": 0.33}, "Pt1": {"Vzz_1e21_V_per_m2": 4.58, "asymmetry": 0.46, "Vzz_axis": "along b"}, "Pt2": {"Vzz_1e21_V_per_m2": 7.12, "asymmetry": 0.24, "Vzz_axis": "along b"}, "Pt3": {"Vzz_1e21_V_per_m2": -6.44, "asymmetry": 0.08, "Vzz_axis": "along c"}, "Ga": {"Vzz_1e21_V_per_m2": -1.35, "asymmetry": 0.93, "isotope": "69Ga", "quadrupole_coupling_size_MHz": 5.58, "highest_NQR_line_MHz": 3.17}}}, "structure": {"cell": {"a": 3.924, "b": 19.391, "c": 3.868}, "sites": [["Rh", "4c", 0, 0.1519, 0.25], ["Pt", "4c", 0, 0.5555, 0.25], ["Pt", "4c", 0, 0.747, 0.25], ["Pt", "4c", 0, 0.9487, 0.25], ["Ga", "4c", 0, 0.3523, 0.25]], "relaxed_in": "r²SCAN", "starting_structure": "a calculated one from the Alexandria database"}, "ground_state": {"method": "r²SCAN", "program": "dft", "energy_above_hull_meV_per_atom": 57, "magnetic_order": "none"}, "notes_on_the_results": {"notes": ["By Löwdin's projections in the DFT code, Pt1's d orbitals hold 8.95 electrons, and dxy + dx²−y² − (dxz + dyz)/2 − dz² is −0.03, with z along the axis of Vzz; Pt2's d orbitals hold 8.96 electrons, and dxy + dx²−y² − (dxz + dyz)/2 − dz² is −0.04, with z along the axis of Vzz; Pt3's d orbitals hold 8.95 electrons, and dxy + dx²−y² − (dxz + dyz)/2 − dz² is +0.05, with z along the axis of Vzz. These counts move charge from anions to cations, so they compare only between sites with like neighbours, and to about 0.03 electron. A positive imbalance makes Vzz more positive, but uneven p orbitals, which aren't counted, often outweigh it.", "The gradient at Pt1, Pt2 and Pt3 is what is left of large parts that cancel.", "At Rh and Ga, a coarser mesh of k-points may change the gradient by up to a quarter, or by 0.04 × 10²¹ V/m² where it is small.", "We haven't compared a gradient at Pt1, Pt2 and Pt3 with measurement, so the known error doesn't cover it.", "Where the asymmetry is near 1, Vzz's sign and axis say little."]}, "run_times": {"this_property": ["r²SCAN single point with electric field gradients (10 atoms, 2,700 k-points): 28 s on 16 vCPUs (Intel Xeon).", "r²SCAN single point with electric field gradients on a coarser k-mesh as a check (10 atoms, 1,280 k-points): 62 s on 4 vCPUs (Intel Xeon).", "r²SCAN single point (10 atoms, 640 k-points): 69 s on 4 vCPUs (Intel Xeon).", "Together these used 16 vCPU-minutes."]}}